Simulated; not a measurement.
{"formula": "Ca2ZnMoN4", "space_group": "Pmn2_1", "property": "dielectric response", "method": {"name": "r²SCAN perturbation theory, at 0 K", "program": "dft", "known_error": "In our tests against measurements, in r²SCAN, electronic permittivities over 5, in transition metals' compounds, were typically 16% too high (12 crystals), and static ones under 20 in those compounds were 13% off (10, mostly measured at room temperature)."}, "notes": ["The indices and the reflectance, at normal incidence, hold well below the gap and above the vibrations, and the polarisability is by Clausius and Mossotti's relation. A single permittivity is a mean over directions, and the single index and the reflectance follow from the mean electronic permittivity. The principal indices are listed lowest first, and the birefringence is their spread.", "Tensors have x along a and y in the plane of a and b, and a Born tensor is that of the atom at its site's listed position, with a row for each direction of the field. An element's sites are numbered in the structure's order.", "The listed frequencies are harmonic, at Γ and transverse, with each degenerate set given once. Stability away from Γ wasn't calculated.", "The remaining notes are on the crystal's structure and ground state.", "The gap in r²SCAN is typically 20 to 30% too narrow, by our tests."], "caution": "Some of these results are doubtful; see the notes after them.", "values": {"static_permittivity": 12.9, "electronic_permittivity": 5.62, "ionic_permittivity": 7.25, "refractive_index": 2.37, "principal_refractive_indices": [2.25, 2.371, 2.485], "birefringence": 0.236, "reflectance_below_the_gap": 0.165, "electronic_polarisability_Å3_per_formula_unit": 17.4, "static_permittivity_tensor": [[16.2, 0, 0], [0, 9.42, 0], [0, 0, 13.0]], "electronic_permittivity_tensor": [[6.18, 0, 0], [0, 5.06, 0], [0, 0, 5.62]], "born_charges_e": [{"site": "Ca", "mean": 2.37, "tensor": [[2.03, 0.24, -0.08], [-0.19, 2.7, 0.13], [0.3, 0.35, 2.36]]}, {"site": "Zn", "mean": 2.24, "tensor": [[3.06, 0, 0], [0, 1.4, -0.18], [0, 0.59, 2.25]]}, {"site": "Mo", "mean": 3.44, "tensor": [[4.05, 0, 0], [0, 2.63, -0.22], [0, -0.75, 3.63]]}, {"site": "N1", "mean": -2.43, "tensor": [[-1.61, 0, 0], [0, -3.32, 0.78], [0, 1.55, -2.34]]}, {"site": "N2", "mean": -2.48, "tensor": [[-1.6, 0, 0], [0, -1.24, -0.23], [0, -0.24, -4.6]]}, {"site": "N3", "mean": -2.75, "tensor": [[-3.98, -1.39, -0.57], [-0.75, -2.43, -0.25], [-0.42, -0.3, -1.83]]}], "infrared_active_frequencies_cm-1": [115, 134, 137, 142, 157, 165, 183, 192, 207, 218, 225, 238, 265, 275, 291, 299, 341, 362, 365, 384, 405, 438, 464, 466, 478, 480, 497, 512, 615, 690, 732, 736, 751, 874, 884], "permittivity_that_each_adds": [0.04, 0.97, 0.01, 0.02, 0.03, 0.38, 0.02, 0.0, 0.05, 1.14, 0.79, 0.19, 0.38, 0.09, 0.37, 0.05, 0.0, 0.0, 0.03, 0.0, 0.14, 0.21, 0.17, 0.21, 0.1, 0.02, 0.03, 0.03, 0.94, 0.02, 0.5, 0.21, 0.09, 0.0, 0.03], "other_optical_frequencies_cm-1": [100, 124, 150, 180, 242, 314, 367, 454, 493, 671], "highest_polar_longitudinal_frequency_cm-1": 900}, "structure": {"cell": {"a": 6.979, "b": 6.316, "c": 5.451}, "sites": [["Ca", "4b", 0.2477, 0.1837, 0], ["Zn", "2a", 0, 0.3357, 0.4855], ["Mo", "2a", 0, 0.661, 0.9794], ["N", "2a", 0, 0.3984, 0.1231], ["N", "2a", 0, 0.6223, 0.6465], ["N", "4b", 0.2296, 0.8106, 0.0518]], "relaxed_in": "r²SCAN", "starting_structure": "a calculated one from the Alexandria database"}, "ground_state": {"method": "r²SCAN", "program": "dft", "energy_above_hull_meV_per_atom": 41, "magnetic_order": "none"}, "notes_on_the_results": {"notes": ["The k-mesh may be coarse for the vibrations. It wasn't refined further, since a small error in their forces would change the static permittivity by under 4%.", "Of the 7.25 that the ions add to the mean permittivity, 1.14 comes from the vibration at 218 cm⁻¹ (kinetic energy 51% Ca, 31% Mo and 12% N), 0.97 from that at 134 cm⁻¹ (62% Zn and 26% Ca) and 0.94 from that at 615 cm⁻¹ (79% N and 20% Mo). The polar vibrations' mean frequency, weighted by what each adds and taken over inverse squares, is 231 cm⁻¹.", "The lowest optical vibration's kinetic energy is 51% Zn, 20% Ca, 17% Mo and 12% N, and the highest one's 97% N.", "In this method a strain lowers the structure's energy, so it is mechanically unstable, and these values are for it undistorted."]}, "run_times": {"this_property": ["r²SCAN DFPT Γ-point phonons, permittivity and Born charges with their ground state (16 atoms, 72 k-points, further k-points of its own for the field's response): 73 s on 16 vCPUs (Intel Xeon)."]}}